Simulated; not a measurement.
{"formula": "CuAu2F12", "space_group": "C2/c", "property": "refractive index and optical absorption", "method": {"name": "r²SCAN by independent particles, moved to HSE06's gap, without excitons, local fields, phonons or spin–orbit coupling", "program": "dft", "known_error": "We have no test on magnets, and in our tests on 54 other crystals with direct gaps over 1.2 eV, it missed the refractive index measured below the gap by 3% on average."}, "notes": ["The onsets share the error of HSE06's gap. In our tests on 44 magnetic insulators of 3d metals, HSE06 missed the measured gap, mostly an edge of absorption, by 0.7 eV on average, and was usually too wide.", "Coordinates of k are in the reciprocal axes of the conventional cell.", "The remaining notes are on the crystal's structure and ground state.", "r²SCAN can choose the wrong magnetic order, or give one to a crystal that really has none."], "caution": "Some of these results are doubtful; see the notes after them.", "values": {"refractive_index_at_long_wavelengths": 1.86, "electronic_permittivity": 3.47, "refractive_index_at_589_nm": 1.93, "refractive_index_at_589_nm_by_polarisation": {"at 31° from a": 1.89, "along b": 1.9, "at 56° from c": 1.98}, "birefringence_at_long_wavelengths": 0.069, "birefringence_at_589_nm": 0.089, "abbe_number": 17, "onset_of_direct_absorption_at_1_per_μm_eV": 3.2, "onset_above_band_gap_eV": 0.02, "onset_of_direct_absorption_at_10_per_μm_eV": 4.07, "direct_absorption_at_589_nm_per_μm": 0, "efficiency_of_an_ideal_solar_cell_0.5_μm_thick_by_direct_absorption_percent": 1.6}, "structure": {"cell": {"a": 10.292, "b": 8.379, "c": 9.807, "beta": 114.7}, "sites": [["Cu", "4e", 0, 0.177, 0.25], ["Au", "8f", 0.2496, -0.0015, 0.6262], ["F", "8f", 0.1289, 0.1576, 0.4859], ["F", "8f", 0.122, -0.0074, 0.7304], ["F", "8f", 0.1333, 0.3432, 0.7385], ["F", "8f", 0.1287, 0.3356, 0.2359], ["F", "8f", 0.1337, 0.1594, 0.9964], ["F", "8f", 0.1291, 0.4947, 0.4734]], "relaxed_in": "r²SCAN", "starting_structure": "a guess, made by putting other elements into another crystal's structure, and relaxing or resizing it with learned potentials"}, "ground_state": {"method": "r²SCAN", "program": "dft", "energy_above_hull_meV_per_atom": 0, "magnetic_order": "ferromagnetic", "kind_of_order_is_decided_in_this_method": false}, "notes_on_the_results": {"notes": ["Every transition is moved up by 2.45 eV, which makes the least direct gap 3.18 eV, as in HSE06. That is also its band gap.", "The transition across r²SCAN's least direct gap, at the zone-boundary point k = (1, 0, 0), is weak: its Kane energy 2|p|²/m is 0.01 eV, as a mean over polarisations. The first transition at that point whose mean Kane energy is 1 eV or more lies 2.85 eV higher.", "Some polarisation reaches 1 per μm at 3.18 eV, and at 3.27 eV all of them do, a spread of 0.08 eV. The first polarisation lies at 19° from c and the last along b, 90° apart.", "Up to 10 eV, the mean ε₂, smoothed by 0.1 eV, has 6 peaks, of which the lowest in energy and the most prominent are 0.48 at 3.3 eV, 2.6 at 4.3 eV, 4.7 at 7.4 eV and 6.9 at 8.4 eV.", "Sunlight (AM1.5G) offers 1.1 mA/cm² above the band gap of 3.18 eV, of which a film 500 nm thick on a mirror, with no reflection at its front, absorbs 0.6. With only the radiative loss of a perfect absorber with that gap, a film's efficiency would be 1.6%. That is as uncertain as the absorption near the edge.", "The shift exceeds the gap that it corrects, so the strength of the absorption near the edge is uncertain. Where that absorption is strong, the index is uncertain too, even at long wavelengths. In a magnet one shift for all transitions is crude, and those within an ion's own shell, which colour many such crystals, are missing. If p, d or f levels of Au form a band edge, spin–orbit coupling mixes them, which can brighten a weak or forbidden transition, though not one that parity forbids, and can shrink the spread between polarisations.", "The remaining notes are on the crystal's structure and ground state.", "The magnetic order is undecided, since the lowest states are too close to rank with confidence.", "The gap depends on the order: in r²SCAN and on the same k-points, another state, with opposed spins and no net moment, has a gap that is 0.09 eV wider.", "Without a U, the gap in r²SCAN of a compound with moments on an open d shell can be several times too narrow."]}, "run_times": {"this_property": ["HSE06 single point with band energies (30 atoms, 30 k-points, bands at 7 k-points, spin-polarised): 1.9 min on 16 vCPUs (AMD EPYC).", "r²SCAN single point with independent-particle optics (30 atoms, 128 k-points, 227 bands, k·p interpolation between the k-points, spin-polarised): 2.1 min on 16 vCPUs (AMD EPYC).", "r²SCAN single point with independent-particle optics (30 atoms, 128 k-points, 1 k-point for the optics, 38 empty bands, spin-polarised): 79 s on 16 vCPUs (AMD EPYC).", "Together these used 86 vCPU-minutes."]}}